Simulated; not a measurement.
{"step": "Si2Cl6* → SiCl2SiCl3* + Cl*", "covered_by": "CO*, 4 in the cell, or 3.6 a nm²", "face": "CoSi₂(111)", "about": "Part of a network of reactions for the thermal atomic layer deposition of CoSi2 on itself. The slab was cut from the crystal at rev-vdW-DF2's lattice (a = 5.349 Å), and is 10.7 Å thick, with its lowest 50% of atoms held and Si outermost. In rev-vdW-DF2 it had the lowest surface energy of 18 endings of 9 low-index faces that aren't polar, each in its smallest cell, at chemical potentials midway between those of the film's equilibria with its two neighbouring solids. In rev-vdW-DF2's tests of this slab with Cl, CO and an adatom, a finer k-mesh than the energies' moved an energy of adsorption by up to 0.02 eV (1.6%), a wider cell (where the site was the same) by 0.01 eV (1.2%), and more held layers by 0.09 eV (7.5%), where the percentages are of those energies' mean size.", "method": "Plane-wave PAW DFT in our DFT code. rev-vdW-DF2 made the structures and vibrations, from starts that learned potentials proposed, and r²SCAN+rVV10, optB88-vdW and RPBE are single points on those structures. optB88-vdW is close kin to rev-vdW-DF2, so their agreement shows little. RPBE has no dispersion, so it binds large fragments too weakly, to the slab and to each other. A star marks what is adsorbed. Energies are electronic, with no zero-point energy unless they say so. PET-MAD ran with D3 dispersion. The slab is Co36Si72, with its lowest 54 atoms held, in a cell of 1.12 nm² by 30 Å, with a dipole correction. Its k-mesh is 2×2 shifted for structures and 3×3 shifted for energies, which are extrapolated from a Gaussian smearing of 0.2 eV. Each energy had a search for lower electronic states. rev-vdW-DF2's also tested for a magnet, and the other methods have spin only where it found one. In a bond or a structure the slab's atoms are marked (s) and the layer's (l), and z is from the slab's highest atom under the layer alone. Atoms count as bonded within 1.22 times the sum of their covalent radii plus 0.1 Å, and hollows of different stacking aren't told apart. Wavenumbers are with the slab held still, so by the reduced mass the stretch of a bond to one of its atoms is too low, by up to about half where that atom is much the lighter. The layer is held still too, so the stretch of a heavy atom's bond to one of its light atoms can be several times too low. The layer's copies are spectators, and whatever the equation names is added to them. Every structure has that same count, which stay whole on the slab but are arranged anew, and its energy is taken against the layer alone, as its own search arranged it, which needn't be the lowest way. What is added can squeeze the spectators into the rest of a small cell, which can cost more than on a wide face at this coverage. Only a metal atom that is added, bare or in a complex, may bond to spectators, and not if one of its ligands is their like. Any other bond to one counts as another species, and so as another step. Whether such a layer would form, or last at a process's temperature, isn't tested here. Each reactant and product is at its lowest found, in a cell of its own with the whole layer. But Si2Cl6* was sought by landing the free molecule, so a lower form may lie behind a barrier. A path may pass through such a form, and the values still count from the given one.", "the_layer_alone_in_rev-vdW-DF2": {"copies_by_their_bonds": {"C to 1 Co": 4}}, "search": "The learned potential PET-MAD began 18 scans and 40 guesses with the bonds half made, tried tops in 112 further arrangements of the spectators, and refined the lowest. DFT tried 3 of its lowest paths, and a lower one may exist. Moves between sites, of the spectators too, are taken to be faster than the step.", "known_errors": ["Against 15 barriers of small molecules on Ru, Rh, Ir and NiAl, derived from measurements (three are those of functionals that match molecular beams, one of them RPBE), the mean absolute error was 0.41 eV (46% of the mean size) in rev-vdW-DF2, 0.50 (55%) in r²SCAN+rVV10, 0.35 (39%) in optB88-vdW and 0.16 (18%) in RPBE. On average rev-vdW-DF2 put the 7 from the gas 0.56 eV (77%) too low, the 5 splittings on the surface 0.29 eV (31%) too low and the 3 recombinations 0.28 eV (22%) too high. In rev-vdW-DF2, 29 differences between them of over 0.2 eV (0.87 on average) were 58% off, and 86% had the right sign. So rev-vdW-DF2 missed our pass mark (0.2 eV and 25%, with differences under 50% off and 85% right in sign). RPBE met it. Trends between faces are barely tested. No measured case had a halogen, a precursor or a large ligand, or was on Mo or a silicide.", "That check is of clean faces. Among spectators only two values were checked, water's binding among O on Ru and CO's barrier to burning among O on Rh (with 0.44 of a layer, against the measured 0.5), and the mean absolute error was 0.18 eV (20% of the mean size) in rev-vdW-DF2, 0.33 (37%) in r²SCAN+rVV10, 0.18 (21%) in optB88-vdW and 0.27 (30%) in RPBE. These are too few for a pass.", "A lower arrangement may exist. A fragment that is no step's reactant has seldom had such a start.", "Of 161 random states and tops on covered faces, a search twice as long from another seed found one lower by over 0.1 eV for 29 (18%), by 1.12 eV at most, and only a higher one for 25. It found one for 1 of the 2 that had none.", "In 14 random cases with no spin in the narrower cells, VASP's r²SCAN+rVV10 gave the saddles' heights over their two ends within 0.008 eV of this program's on average (1.0% of their mean size), and 0.04 eV at worst."], "outcome": "The top is a saddle that was converged on DFT's forces, with a negative curvature along its mode. DFT relaxations from its two sides gave the structures before and after it. Those could stop at 0.05 eV/Å, so either may be a shelf and no true minimum.", "top_above_the_reactants_eV": {"covered": {"rev-vdW-DF2": 1.26, "r²SCAN+rVV10": 1.42, "optB88-vdW": 1.29, "RPBE": 1.69, "range": "0.43 eV, 30% of their mean size (0.16 eV without RPBE)"}, "clean": {"rev-vdW-DF2": 0.85, "r²SCAN+rVV10": 0.83, "optB88-vdW": 0.93, "RPBE": 1.33}}, "top_above_the_free_molecule_eV": {"covered": {"rev-vdW-DF2": 0.65, "r²SCAN+rVV10": 0.78, "optB88-vdW": 0.46, "RPBE": 2.07, "range": "1.61 eV, 163% of their mean size (0.32 eV without RPBE)", "signs": "agree"}, "clean": {"rev-vdW-DF2": 0.36, "r²SCAN+rVV10": 0.32, "optB88-vdW": 0.28, "RPBE": 1.71}}, "rise_of_the_top_from_the_clean_face_eV": {"rev-vdW-DF2": 0.3, "r²SCAN+rVV10": 0.46, "optB88-vdW": 0.17, "RPBE": 0.37, "range": "0.29 eV, 89% of their mean size (0.29 eV without RPBE)", "signs": "agree"}, "rates": {"about": "By transition-state theory, at kT/h over the highest in free energy of the top and the two sides, with no tunnelling, diffusion or count of equivalent paths. Where two fragments meet, a constant is per site, and is to be multiplied by both coverages. The adsorbate's atoms vibrate harmonically on a rigid slab, with imaginary modes and those under 50 cm⁻¹ raised to that, which understates the entropy of what is loosely bound. They leave out the layer's own vibrations and the entropy of its arrangements. The products apart have no energy here, so no rise to them is counted.", "°C": [200, 300, 400], "forward": {"rev-vdW-DF2_zero_point_change_to_the_top_eV": -0.03, "rev-vdW-DF2_prefactor_over_the_top_at_300_°C_per_s": "3.3e+12", "log10_rate_constant_per_s": {"rev-vdW-DF2": [-0.6, 1.7, 3.3], "r²SCAN+rVV10": [-2.3, 0.3, 2.2], "optB88-vdW": [-0.9, 1.5, 3.2], "RPBE": [-5.2, -2.1, 0.1], "range": [4.6, 3.8, 3.2], "range_without_RPBE": [1.7, 1.4, 1.1]}}, "from_the_gas": {"about": "Of an ideal gas that is trapped at every collision, and then either leaves or takes this step, on 15 sites a nm². It assumes a free way to where the path begins, which may be a ready hole in the layer, so the real chance may be orders of magnitude lower.", "collisions_per_site_and_s_at_10_Pa": [4900.0, 4500.0, 4100.0], "log10_chance_per_collision_if_the_way_in_is_free": {"rev-vdW-DF2": [-11.7, -10.3, -9.3], "r²SCAN+rVV10": [-13.0, -11.4, -10.2], "optB88-vdW": [-9.6, -8.6, -7.8], "RPBE": [-26.8, -22.8, -19.9], "range": [17.2, 14.2, 12.1], "range_without_RPBE": [3.4, 2.8, 2.4]}}}, "in_rev-vdW-DF2": {"apart": {"Si2Cl6*": "it lies clear of the slab", "Cl*": "Cl to 1 Si"}, "along_the_path": {"before": {"eV_against_the_top_on_the_structures_mesh": -1.17, "parting_Si5–Cl7_Å": 2.06, "bonded": "it lies clear of the slab"}, "top": {"eV_against_the_top_on_the_structures_mesh": 0.0, "parting_Si5–Cl7_Å": 2.47, "bonded": "Cl to 1 Si"}, "after": {"eV_against_the_top_on_the_structures_mesh": -1.4, "parting_Si5–Cl7_Å": 3.99, "bonded": "Si to 1 Si; Cl to 1 Si (×2)"}}, "at_the_top": {"bonds_to_the_slab_Å": {"Cl7–Si(s)": [2.33]}, "own_bonds_Å": {"Cl1–Si2": 2.05, "Si2–Cl3": 2.04, "Si2–Cl4": 2.05, "Si2–Si5": 2.37, "Si5–Cl6": 2.06, "Si5–Cl7": 2.47, "Si5–Cl8": 2.09}, "bader_charge_e": -0.33, "bader_charges_e": {"Cl1": -0.7, "Si2": 2.18, "Cl3": -0.7, "Cl4": -0.73, "Si5": 1.66, "Cl6": -0.69, "Cl7": -0.63, "Cl8": -0.71}, "work_function_eV": {"the_layer_alone": 5.38, "with_it": 5.19}, "wavenumbers_cm-1": "132i 17 26 32 32 46 51 65 88 107 111 122 131 160 180 189 194 223 338 445 514 545 569 578", "to_the_nearest_spectators_Å": ["Cl6–O(l) 3.18", "Cl7–C(l) 3.26", "Cl4–O(l) 3.76"], "structure_Å": "Cl1 0.00 0.00 5.83; Si2 1.47 -0.39 4.46; Cl3 3.17 -0.98 5.43; Cl4 0.82 -1.86 3.19; Si5 1.90 1.61 3.28; Cl6 2.79 2.91 4.61; Cl7 4.09 0.97 2.35; Cl8 0.00 2.43 2.99; Si(s) 4.17 0.36 0.10; O(l) 4.34 4.83 2.60; C(l) 4.26 -2.15 1.45; O(l) 2.37 -5.24 2.63"}}, "notes": ["In RPBE the reactant lies above the free molecule at this structure, so barriers and rates from that state mean little there."], "run_times": ["a search for a fragment's layers with the learned potential PET-MAD (144 atoms): 5,457 s on 16 vCPUs (AMD EPYC).", "anneals by molecular dynamics, and relaxations with a learned potential, and not DFT (116 atoms): 148 s on one shared H100.", "relaxations with a learned potential, and not DFT (116 atoms): 1 s on one shared H100.", "rev-vdW-DF2 relaxation of a slab in our DFT code, 4 runs (116 atoms): 117 to 134 s each on 16 vCPUs (AMD EPYC, Intel Xeon).", "rev-vdW-DF2 single point on a slab in our DFT code, with a search for lower electronic states, 4 runs (116 to 124 atoms): 44 to 869 s each on 16 vCPUs (AMD EPYC, Intel Xeon).", "a search for a fragment's poses with the learned potential PET-MAD (116 atoms): 670 s on 16 vCPUs (AMD EPYC).", "a search for a step's saddles with the learned potential PET-MAD, 2 runs (116 to 124 atoms): 1,938 to 2,609 s each on 16 vCPUs (AMD EPYC).", "a search for a fragment's poses among spectators with the learned potential PET-MAD (124 atoms): 653 s on 16 vCPUs (Intel Xeon).", "rev-vdW-DF2 search for a saddle and its ends in our DFT code, with the learned potential PET-MAD choosing the steps (124 atoms): 1,070 s on 16 vCPUs (AMD EPYC).", "r²SCAN+rVV10 single point on a slab in our DFT code, with a search for lower electronic states, 2 runs (116 to 124 atoms): 241 to 807 s each on 16 vCPUs (AMD EPYC, Intel Xeon).", "optB88-vdW single point on a slab in our DFT code, with a search for lower electronic states, 2 runs (116 to 124 atoms): 66 to 160 s each on 16 vCPUs (AMD EPYC).", "RPBE single point on a slab in our DFT code, with a search for lower electronic states, 2 runs (116 to 124 atoms): 39 to 129 s each on 16 vCPUs (AMD EPYC, Intel Xeon).", "rev-vdW-DF2 force constants of an adsorbate by finite differences in our DFT code, 2 runs (124 atoms): 910 to 1,807 s each on 16 vCPUs (Intel Xeon)."]}